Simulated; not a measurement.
{"formula": "Sr2Zr7O16", "space_group": "R-3", "property": "point defect", "of": {"defect": "Zr vacancy", "site": ["Zr", "18f", 0.0015, 0.3715, 0.885]}, "method": {"name": "r²SCAN supercell at one k-point, searched from several starting structures in PBEsol, corrected for its size, and set against HSE06's band edges", "program": "VASP 6.6.1, with our DFT code for the band edges and the permittivity, and pydefect 0.10.1 for the correction"}, "notes": ["At a charge of −2 or above, the vacancy's holes can bond the anions around it in many ways. So further starting structures brought those anions together, or moved one towards the empty site. The most promising new structures, if any, were also relaxed in r²SCAN, and count where it finds them clearly lower. A still lower one isn't ruled out.", "The remaining notes are on the crystal's structure and ground state.", "The gap in r²SCAN is typically 20 to 30% too narrow, by our tests."], "caution": "Some of these results are doubtful; see the notes after them.", "values": {"host_band_gap_eV": 5.67, "stable_charges": null, "transition_levels": [{"charges": "+3/+2", "above_valence_band_eV": null, "below_conduction_band_eV": null}, {"charges": "+2/+1", "above_valence_band_eV": null, "below_conduction_band_eV": null}, {"charges": "+1/0", "above_valence_band_eV": 1.49, "below_conduction_band_eV": 4.18}, {"charges": "0/-1", "above_valence_band_eV": 1.76, "below_conduction_band_eV": 3.91}, {"charges": "-1/-2", "above_valence_band_eV": null, "below_conduction_band_eV": null}, {"charges": "-2/-4", "above_valence_band_eV": null, "below_conduction_band_eV": null}], "formation_energy_with_fermi_level_at_valence_band_top_eV": {"+4": 3.25, "+3": 2.98, "+2": null, "+1": 4.43, "0": 5.91, "-1": 7.67, "-2": null, "-3": 11.71, "-4": 13.62}, "formation_energy_with_fermi_level_in_mid_gap_eV": 2.28, "growth_for_these_energies": {"favours_the_defect": "most", "chemical_potentials_from_elements_at_0_K_eV": {"Zr": -9.05}, "in_equilibrium_with": ["O₂ gas at 1000 K and 1 bar", "solid SrZrO₃ from the Materials Project"]}, "opposite_growth": {"chemical_potentials_from_elements_at_0_K_eV": {"Zr": -0.37}, "in_equilibrium_with": ["solid SrZrO₃ from the Materials Project", "solid ZrO (structure by analogy)"], "adds_to_formation_energy_eV": 8.69}, "unpaired_electrons": {"+3": 1, "+2": 0, "+1": 1, "0": 2, "-1": 1, "-2": 0, "-4": 0}}, "structure": {"cell": {"a": 6.417, "c": 26.833}, "sites": [["Sr", "6c", 0, 0, 0.3335], ["Zr", "3a", 0, 0, 0], ["Zr", "18f", 0.0015, 0.3715, 0.885], ["O", "6c", 0, 0, 0.2367], ["O", "6c", 0, 0, 0.4283], ["O", "18f", 0.0057, 0.2802, 0.9577], ["O", "18f", 0.0135, 0.2898, 0.1367]], "relaxed_in": "r²SCAN", "starting_structure": "a calculated one from the Materials Project"}, "ground_state": {"method": "r²SCAN", "program": "our DFT code", "energy_above_hull_meV_per_atom": 0, "magnetic_order": "none"}, "notes_on_the_results": {"notes": ["Charges from +4 to −4 were calculated, in a supercell of 75 atoms whose images lie 9.7 Å apart. There, at one mean-value k-point, away from Γ, VASP relaxed 95 defect structures with PBEsol, and then, with r²SCAN, the best at each charge that the defect held. A relaxation stops, often at its first step in the second functional, once it is predicted to gain under 4 meV more in the first or 8 meV in the second, and that gain is counted. One that runs out of steps may have up to 50 meV left. The size correction (after Kumagai and Oba) uses a static permittivity of 20 to 22 by axis. Of two sites it is on the one that is lowest at a charge of −4, by 1.79 eV in PBEsol. Its other charges were started only there, and on another site its levels may differ.", "Aligned by the mean electrostatic potential, HSE06's valence-band top lies 0.72 eV below r²SCAN's, and its conduction-band bottom 0.38 eV above r²SCAN's, whose gap is 4.57 eV with the supercell's settings. Unless it is said below, a deep level stays put while those edges move, so its depth changes by that edge's shift.", "At a charge of −4, its 7 nearest O (at first 2.04 to 2.30 Å away) move by 0.1 to 0.4 Å outwards. At a charge of −1, with one unpaired electron and 64% of the atoms' spin on one O, one O atom nearby moves 1.5 Å, and then has 1 O at 1.36 Å. At a charge of 0, with two unpaired electrons and 80% of the atoms' spin on two O, one O atom nearby moves 1.4 Å towards the site, and then has 1 O at 1.26 Å. At a charge of +1, with one unpaired electron and 78% of the atoms' spin on two O, one O atom nearby moves 2.4 Å, into the empty site, and then has 2 O at 1.33 to 1.39 Å. At a charge of +3, with one unpaired electron and 81% of the atoms' spin on two O, one O atom nearby moves 1.4 Å towards the site, and then has 2 O at 1.31 to 1.43 Å, while one other O atom moves 0.7 Å, and 5 atoms have between them formed 3 O–O bonds of 1.31 to 1.51 Å.", "At a charge of −2 it or the atoms near it can rearrange, but the best such structure that was found misses being stable by 0.24 eV where it comes nearest: one O atom nearby moves 1.6 Å, and then has 1 O at 1.50 Å.", "The following capture's numbers are only for information, and aren't settled, since the energy of one of its two charges isn't. At a charge of −1 the defect can capture an electron from the conduction-band bottom, which frees 3.45 eV. The atoms then rearrange, by 9.4 amu^½ Å in mass-weighted distance, and give 2.06 eV to phonons, so the emission peaks at 1.39 eV. Of that relaxation, 0.40 eV is the correction for the cell's size, mostly for the ions' polarisation beyond it. The motion and its forces are only those within the cell. An atom moves by 1.5 Å or more, so that distance is too long if a like site lies nearer. By the forces that set off that motion, the phonons' mean energy is 56 meV, and so the Huang–Rhys factor is 37. That makes the band 0.80 eV wide at half its height in the cold, and 0.90 eV at 300 K. The two states' parabolas cross 0.23 eV up, which is the classical barrier to capture without light. Any error in HSE06's gap passes into these energies. This capture is at the level (−1/−2), 2.22 eV above the valence-band top and 3.45 eV below the conduction-band bottom. That isn't among the levels above, since the state at a charge of −2 misses being stable by 0.24 eV where it comes nearest. In that state, one O atom nearby moves 1.6 Å, and then has 1 O at 1.50 Å.", "The closed shell at a charge of +2 came out unstable beside a stable open one, from whose structure it wasn't started. So a lower form or spin of it may have been missed, and its energy and levels aren't settled. The closed shell at a charge of −2 came out unstable beside a stable open one, from whose structure it wasn't started. So a lower form or spin of it may have been missed, and its energy and levels aren't settled. With the Fermi level at the conduction-band bottom, Sr on Zr's site and a distant vacancy of Sr together cost 0.7 eV less, so there this vacancy may turn into such a pair.", "These numbers aren't settled, and are only for information. The charges that came out stable are +3, +1, 0, −1 and −4. With the Fermi level at the valence-band top, the formation energy came out at 4.15 eV at a charge of +2 and 9.89 eV at −2. Counted from the valence-band top, the runs put the level (+3/+1) at 0.72 eV and the level (−1/−4) at 1.98 eV.", "O₂ is taken as no richer than at 1000 K and 1 bar, and all else is at 0 K. With the Fermi level less than 2.26 eV below the conduction-band bottom its energy is below zero, so it would form until it had pushed the Fermi level back.", "The size correction reaches 2.6 eV, so the energy at a charge of −3 and −4 is less sure. Its structure at a charge of +2 isn't described here, and may differ by bonds that are broken or made. Each charge's spin was chosen at a k-point that splits degenerate levels, and in PBEsol unless another came close there, so a higher one may be the true one. Only the nearest neighbours are listed, so longer bonds may be left out. HSE06 often makes so wide a gap too narrow, by a few tenths of an eV or, in the widest, by over 2 eV, so levels may lie further from one edge or both than is given, and one just inside the true gap may be missed. The edges' error also passes into the formation energies of charged states, and of those with a shallow or localised carrier."], "on_the_method": {"known_error": "This sort of defect wasn't checked systematically, but donors' levels deeper than 0.1 eV were 0.4 eV from measured ones on average, and anion vacancies' 0.6 eV; formation energies were 0.5 eV off for Schottky and Frenkel pairs, nearly all in halides, and a like calculation of neutral oxygen vacancies was 0.8 eV off."}}, "run_times": {"this_property": ["Our DFT code, r²SCAN single point (25 atoms, 32 k-points): 5 s on 4 vCPUs (AMD EPYC 9R45).", "Our DFT code, HSE06 single point with band energies (25 atoms, 25 k-points, bands at 3 k-points): 96 s on 16 vCPUs (AMD EPYC).", "Our DFT code, r²SCAN single point with band energies (25 atoms, 81 k-points, bands at 4 k-points): 15 s on 4 vCPUs (Intel Xeon 6975P-C).", "Our DFT code, r²SCAN DFPT Γ-point phonons, permittivity and Born charges with their ground state (25 atoms, 32 k-points, further k-points of its own for the field's response): 51 s on 16 vCPUs (AMD EPYC).", "pydefect, finite-size charge corrections, 96 runs: 1 to 3 s each on 4 vCPUs, summing to 3.4 min.", "Its runs, timed or not, include those on the perfect crystal, and any on an element, but not those behind its hull of competing phases."]}}